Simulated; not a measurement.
{"step": "CHCHC* → CHC* + CH*", "face": "Ni(111)", "about": "Part of a network of reactions for the thermal atomic layer deposition of Ni on itself. The slab was cut from the crystal at rev-vdW-DF2's lattice (a = 3.497 Å), and is 6.1 Å thick, with its lowest 50% of atoms held. It's a magnet in rev-vdW-DF2, with up to 0.7 μB on an atom, and the learned potentials that proposed its structures take no spin. In rev-vdW-DF2's tests of this slab with Cl, CO and an adatom, a finer k-mesh than the energies' moved an energy of adsorption by up to 0.01 eV (0.8%), a wider cell (where the site was the same) by 0.007 eV (0.4%), and more held layers by 0.01 eV (0.6%), where the percentages are of those energies' mean size. r²SCAN+rVV10 makes the clean slab a stronger magnet than rev-vdW-DF2 does (0.81 μB an atom against 0.65), and can stand apart on it: counted from CH₄ and H₂, it puts a C atom 0.48 eV higher, against at most 0.13 on the pure metals without spin.", "method": "Plane-wave PAW DFT in our DFT code. rev-vdW-DF2 made the structures and vibrations, from starts that learned potentials proposed, and r²SCAN+rVV10, optB88-vdW and RPBE are single points on those structures. optB88-vdW is close kin to rev-vdW-DF2, so their agreement shows little, and RPBE has no dispersion, so it binds large fragments too weakly. A star marks what is adsorbed. Each fragment is alone in its cell on a clean face, where a film that grows is crowded and rough. Energies are electronic, with no zero-point energy unless they say so. The slab is Ni64, with its lowest 32 atoms held, in a cell of 0.85 nm² by 22.5 Å, with a dipole correction. Its k-mesh is 2×2 shifted for structures and 3×3 shifted for energies, which are extrapolated from a Gaussian smearing of 0.2 eV. Each energy had a search for lower electronic states. rev-vdW-DF2's also tested for a magnet, and the other methods have spin only where it found one. Wavenumbers are with the slab held still, so by the reduced mass the stretch of a bond to one of its atoms is too low, by up to about half where that atom is much the lighter. Reactants and products are each at their lowest found, and apart, from runs that aren't among those timed here. Atoms count as bonded within 1.22 times the sum of their covalent radii plus 0.1 Å, and hollows of different stacking aren't told apart.", "search": "The learned potential PET-MAD began 18 scans and 40 guesses with the bonds half made, and refined the lowest, which it also tried at 24 other places. Another learned potential climbed from 32 copies of the lowest tops. DFT tried 4 of the lowest paths, and a lower one may exist. Moves between sites and conformers are taken to be faster than the step. One calculator jumped between all these structures, which is the likely cause of any warning on its trajectory's energy.", "known_errors": ["Against 15 barriers of small molecules on Ru, Rh, Ir and NiAl, derived from measurements (three are those of functionals that match molecular beams, one of them RPBE), the mean absolute error was 0.41 eV (46% of the mean size) in rev-vdW-DF2, 0.50 (55%) in r²SCAN+rVV10, 0.35 (39%) in optB88-vdW and 0.16 (18%) in RPBE. On average rev-vdW-DF2 put the 7 from the gas 0.56 eV (77%) too low, the 5 splittings on the surface 0.29 eV (31%) too low and the 3 recombinations 0.28 eV (22%) too high. In rev-vdW-DF2, 29 differences between them of over 0.2 eV (0.87 on average) were 58% off, and 86% had the right sign. So rev-vdW-DF2 missed our pass mark (0.2 eV and 25%, with differences under 50% off and 85% right in sign). RPBE met it. Trends between faces are barely tested. No measured case had a halogen, a precursor or a large ligand, or was on Mo or a silicide.", "A random 162 steps were searched again on PET-MAD alone, about three times as hard and from another seed. In rev-vdW-DF2 its top was over 0.1 eV lower (about 14% of a typical barrier) in 24, and that much higher in 11. Only 10 of the lower ones were converged saddles that lead to the products, and those were at most 0.5 eV lower.", "As a test of the program alone, VASP made r²SCAN+rVV10 single points on the same structures for 1099 steps of smaller fragments without spin. Its barriers differed from our DFT code's by a mean 0.004 eV (0.6% of their mean size), and by at most 0.03."], "outcome": "The top is a saddle that was converged on DFT's forces, with a negative curvature along its mode. DFT relaxations from its two sides gave the structures before and after it. Those could stop at 0.05 eV/Å, so either may be a shelf and no true minimum.", "top_above_the_reactants_eV": {"rev-vdW-DF2": 0.92, "r²SCAN+rVV10": 0.89, "optB88-vdW": 0.97, "RPBE": 0.97, "range": "0.08 eV, 9% of their mean size (0.08 eV without RPBE)"}, "reaction_energy_eV": {"rev-vdW-DF2": -0.06, "r²SCAN+rVV10": -0.06, "optB88-vdW": -0.04, "RPBE": -0.03, "range": "0.03 eV, of values near zero (0.02 eV without RPBE)", "signs": "too near zero to tell"}, "rates": {"about": "By transition-state theory, at kT/h over the highest in free energy of the top and the two sides, with no tunnelling, diffusion or count of equivalent paths. Where two fragments meet, a constant is per site, and is to be multiplied by both coverages. The adsorbate's atoms vibrate harmonically on a rigid slab, with imaginary modes and those under 50 cm⁻¹ raised to that, which understates the entropy of what is loosely bound.", "°C": [200, 300, 400], "forward": {"rev-vdW-DF2_zero_point_change_to_the_top_eV": -0.07, "rev-vdW-DF2_prefactor_over_the_top_at_300_°C_per_s": "9.3e+12", "log10_rate_constant_per_s": {"rev-vdW-DF2": [3.9, 5.5, 6.7], "r²SCAN+rVV10": [4.2, 5.8, 6.9], "optB88-vdW": [3.3, 5.1, 6.3], "RPBE": [3.3, 5.1, 6.3], "range": [0.9, 0.7, 0.6], "range_without_RPBE": [0.9, 0.7, 0.6]}}, "backward": {"rev-vdW-DF2_zero_point_change_to_the_top_eV": 0.0, "rev-vdW-DF2_prefactor_over_the_top_at_300_°C_per_s": "7.3e+12", "log10_rate_constant_per_s": {"rev-vdW-DF2": [2.4, 4.2, 5.5], "r²SCAN+rVV10": [2.8, 4.6, 5.8], "optB88-vdW": [2.1, 4.0, 5.4], "RPBE": [2.2, 4.1, 5.4], "range": [0.7, 0.6, 0.4], "range_without_RPBE": [0.7, 0.6, 0.4]}}}, "in_rev-vdW-DF2": {"apart": {"CHCHC*": "C to 3 Ni (×2); C to 1 Ni", "CH*": "C to 3 Ni", "CHC*": "C to 3 Ni (×2)"}, "along_the_path": {"before": {"eV_against_the_top_on_the_structures_mesh": -0.93, "parting_C2–C4_Å": 1.44, "bonded": "C to 3 Ni (×2); C to 1 Ni"}, "top": {"eV_against_the_top_on_the_structures_mesh": 0.0, "parting_C2–C4_Å": 2.0, "bonded": "C to 3 Ni (×3)"}, "after": {"eV_against_the_top_on_the_structures_mesh": -0.16, "parting_C2–C4_Å": 2.56, "bonded": "C to 3 Ni (×2); C to 2 Ni"}}, "at_the_top": {"bonds_to_the_slab_Å": {"C1–Ni(s)": [1.79, 1.93, 1.96], "C2–Ni(s)": [2.01, 2.19, 2.23], "C4–Ni(s)": [1.82, 1.87, 1.94]}, "own_bonds_Å": {"C1–C2": 1.37, "C2–H3": 1.09, "C4–H5": 1.1}, "bader_charge_e": -0.92, "bader_charges_e": {"C1": -0.44, "C2": -0.23, "H3": 0.11, "C4": -0.45, "H5": 0.08}, "work_function_eV": {"clean": 5.33, "with_it": 4.82}, "d_band_centre_of_the_bonded_atoms_when_clean_eV": -1.46, "moment_of_the_cell_μB": {"clean": 41.45, "with_it": 39.03}, "largest_move_of_a_slab_atom_Å": 0.23, "wavenumbers_cm-1": "186i 257 304 345 376 441 477 571 703 757 871 970 1334 3004 3073", "structure_Å": "C1 0.00 0.00 1.21; C2 -0.14 1.29 1.64; H3 -0.39 1.68 2.62; C4 1.48 2.43 1.31; H5 1.71 2.59 2.37; Ni(s) 0.12 -1.38 0.08; Ni(s) -1.24 0.86 0.01; Ni(s) 1.45 0.84 0.21; Ni(s) 0.09 2.97 0.18; Ni(s) 2.65 2.98 0.02"}}, "run_times": ["a search for a fragment's poses with the learned potential PET-MAD (69 atoms): 273 s on 16 vCPUs (AMD EPYC).", "a search for a step's saddles with the learned potential PET-MAD (69 atoms): 382 s on 16 vCPUs (AMD EPYC).", "rev-vdW-DF2 search for a saddle and its ends in our DFT code, with the learned potential PET-MAD choosing the steps, 2 runs (69 atoms): 553 to 1,195 s each on 16 vCPUs (AMD EPYC).", "rev-vdW-DF2 relaxation of a slab in our DFT code (64 atoms): 78 s on 16 vCPUs (AMD EPYC).", "rev-vdW-DF2 single point on a slab in our DFT code, with a search for lower electronic states, 3 runs (64 to 69 atoms): 145 to 169 s each on 16 vCPUs (AMD EPYC, Intel Xeon).", "r²SCAN+rVV10 single point on a slab in our DFT code, with a search for lower electronic states, 2 runs (64 to 69 atoms): 550 to 1,298 s each on 16 vCPUs (Intel Xeon).", "optB88-vdW single point on a slab in our DFT code, with a search for lower electronic states, 2 runs (64 to 69 atoms): 158 to 521 s each on 16 vCPUs (AMD EPYC, Intel Xeon).", "RPBE single point on a slab in our DFT code, with a search for lower electronic states, 2 runs (64 to 69 atoms): 161 to 316 s each on 16 vCPUs (Intel Xeon).", "searches for saddles and their ends with a learned potential, and not DFT (69 atoms): 14 s on one shared H100.", "rev-vdW-DF2 force constants of an adsorbate by finite differences in our DFT code (69 atoms): 634 s on 16 vCPUs (AMD EPYC)."]}